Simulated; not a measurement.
{"formula": "Ca2CrAl3", "space_group": "P6_3/mmc", "property": "Bader charges", "method": {"name": "r²SCAN, with Bader's analysis of the density", "program": "our DFT code", "known_error": "In our tests on over 100 crystals, our DFT code's and VASP's mean charges of an element differed by 0.01 e in the median, and by about 0.3 e at most, in perchlorates, where our DFT code's match a calculation with all the electrons."}, "notes": ["A Bader charge is not an oxidation state: in a salt it's usually smaller, and in an alloy it also counts how the atoms share the space.", "Our own script averages the atoms' charges, and gives any maximum of the density on a bond between two like atoms of a non-metal or metalloid to those atoms.", "Electrons between the atoms, as in an electride, count as an atom's unless the density has a maximum there.", "The remaining notes are on the crystal's structure and ground state.", "r²SCAN puts the magnetic metals Cr, Fe and Co too low in energy beside many of their compounds, so one that has been made can seem unstable, most of all where that element is among its competing phases.", "r²SCAN can give a metal moments that are too large, or that the real one lacks, and can choose the wrong order."], "caution": "The crystal's structure or ground state is in some doubt; see the notes after the results.", "structure": {"cell": {"a": 5.701, "c": 9.128}, "sites": [["Ca", "4f", "1/3", "2/3", 0.0605], ["Cr", "2a", 0, 0, 0], ["Al", "6h", 0.8357, 0.6714, 0.25]], "relaxed_in": "r²SCAN", "starting_structure": "a calculated one from the Alexandria database"}, "values": {"mean_charges_e": {"Ca": 1.29, "Cr": -0.37, "Al": -0.73}, "mean_basin_volumes_Å3": {"Ca": 14.7, "Cr": 22.2, "Al": 25.6}}, "ground_state": {"method": "r²SCAN", "program": "our DFT code", "energy_above_hull_meV_per_atom": 15, "magnetic_order": "antiferromagnetic"}, "notes_on_the_results": {"notes": ["The remaining notes are on the crystal's structure and ground state.", "A non-collinear magnetic order, of which none was calculated, is likely to be lower.", "In its magnetic order, a distortion strains the crystal by up to 0.6%, which is averaged out in the structure that is given."]}, "run_times": {"this_property": ["Our DFT code, r²SCAN single point with Bader charges (24 atoms, 200 k-points, spin-polarised): 81 s on 16 vCPUs (Intel Xeon)."]}}